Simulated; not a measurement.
{"formula": "YbAgSn", "space_group": "P-6m2", "property": "relaxed structure and formation energy", "method": {"name": "r²SCAN", "program": "dft", "known_error": "On alloys and other crystals with few anions or none in our tests, it missed measured formation enthalpies by 0.05 eV per atom and volumes by 1.5% on average."}, "notes": ["A learned potential took the relaxation's first steps, and DFT finished it. No distortion of lower symmetry was looked for, except any that an order of spins or orbitals brings, so the crystal may be unstable against one.", "The hull is built from a list of measured and predicted phases of these elements, in the same method. Most of those were relaxed by a learned potential and then loosely by DFT, which in a few left the potential's cell as it was.", "In our tests the cohesive energies of 22 transition metals missed by 0.4 eV per atom on average, and a compound carries its elements' errors in proportion.", "The states at the Fermi level are averaged over about 0.1 eV.", "A label such as Yb1 counts that element's sites, in the structure's order.", "The formation energy is relative to fcc Yb, fcc Ag and grey Sn.", "r²SCAN binds trivalent Yb too weakly, by about 0.6 eV for each Yb atom beyond its usual error, and divalent YbCl₂ by 0.4, in our tests against measurement. It also puts Yb's filled 4f levels too high, which narrows the gap of a compound of divalent Yb or closes it. r²SCAN puts grey tin, the reference for Sn, about 0.1 eV per atom too far below white tin, the metal (against the real difference in Mehl et al., arXiv:2010.07168). So a metal's formation energy can be about 0.1 eV too high for each Sn atom, as our fit to measured intermetallics also finds, with a wide scatter. That changes its energy above the hull only where elemental Sn is a competing phase."], "values": {"formation_energy_eV_per_atom": -0.582, "energy_above_hull_meV_per_atom": 0, "cohesive_energy_eV_per_atom": 3.3, "band_gap_eV": 0.0, "states_at_fermi_level_per_eV_per_atom": 0.82, "unenhanced_sommerfeld_coefficient_mJ_per_K2_per_mol_of_atoms": 1.93, "density_g_per_cm3": 9.3, "volume_Å3_per_atom": 23.78, "magnetic_order": "none", "formation_energy_with_spin_orbit_eV_per_atom": -0.584, "band_gap_with_spin_orbit_eV": 0.0, "states_at_fermi_level_with_spin_orbit_per_eV_per_atom": null, "dimensions_of_bonding": 3, "is_polar": false, "nearest_neighbours_Å": {"Ag–Sn": 2.76, "Yb–Ag": 3.14, "Yb–Sn": 3.19}, "neighbours": {"Yb1": "6 Sn at 3.19 Å, 6 Ag at 3.46 Å and 2 Yb at 3.60 Å", "Yb2": "6 Ag (3 at 3.14 and 3 at 3.30 Å), 6 Sn (3 at 3.30 and 3 at 3.41 Å) and 2 Yb at 3.60 and 3.62 Å", "Ag1": "3 Sn at 2.76 Å and 6 Yb at 3.30 Å", "Ag2": "4 Sn (3 at 2.81 and 1 at 3.31 Å) and 6 Yb (3 at 3.14 and 3 at 3.46 Å)", "Sn1": "5 Ag (3 at 2.76 and 2 at 3.31 Å) and 6 Yb at 3.30 Å", "Sn2": "3 Ag at 2.81 Å, 6 Yb (3 at 3.19 and 3 at 3.41 Å) and 1 Sn at 3.19 Å"}, "lowest_mixture_of_other_formulas": [{"formula": "Yb2Ag3Sn2", "space_group": "R-3m", "share_of_atoms": 0.778, "formation_energy_eV_per_atom": -0.469, "structure_is_by_analogy": true}, {"formula": "YbSn", "space_group": "Cmcm", "share_of_atoms": 0.222, "formation_energy_eV_per_atom": -0.736, "structure_is_by_analogy": true}], "energy_above_that_mixture_meV_per_atom": -54}, "measured": ["Measured at an unlisted temperature: a = 4.792 Å and c = 10.873 Å (Pöttgen et al., Journal of Solid State Chemistry, 1999; COD 1509550). The relaxed volume is 1.0% smaller. In the measured cell, the relaxed fractional coordinates put every atom within 0.10 Å of its measured place.", "Measured: volume 24.03 Å³/atom (diffraction)."], "structure": {"cell": {"a": 4.782, "c": 10.808}, "sites": [["Yb", "1a", 0, 0, 0], ["Yb", "2g", 0, 0, 0.3327], ["Ag", "1d", "1/3", "2/3", 0.5], ["Ag", "2i", "2/3", "1/3", 0.1937], ["Sn", "1f", "2/3", "1/3", 0.5], ["Sn", "2h", "1/3", "2/3", 0.1476]], "relaxed_in": "r²SCAN", "before_relaxation": {"source": "a measured one from the Crystallography Open Database", "space_group": "P-6m2", "cell": {"a": 4.792, "c": 10.873}, "sites": [["Yb", "1a", 0, 0, 0], ["Yb", "2g", 0, 0, 0.3333], ["Ag", "1d", "1/3", "2/3", 0.5], ["Ag", "2i", "2/3", "1/3", 0.1849], ["Sn", "1f", "2/3", "1/3", 0.5], ["Sn", "2h", "1/3", "2/3", 0.1461]]}}, "notes_on_the_results": {"notes": ["The values with spin–orbit coupling rest on a further run, with no atom moved. All the others leave it out. The states vary steeply with energy near the Fermi level, so their average can be far from the density at that level itself.", "The YbSn in the mixture lies 13 meV per atom below a measured form, which is in space group P4/mmm (COD 1541076).", "Another structure of this formula, one built by analogy with a form of YbAuSn, in space group Imm2, is level with the crystal, and has nearly the same volume.", "The relaxed crystal is itself among the listed phases, one from the Materials Project, and the Materials Project or the COD lists a sample in its space group.", "This is the lowest state found from eight collinear starts. With the full k-points, and relaxed only where that promised a gain, this state lies 0.3 meV per magnetic atom below parallel spins. The atoms that count as magnetic here are 2/3 of the Yb."]}, "run_times": {"relaxation_and_ground_state": ["r²SCAN single point, 8 runs (9 atoms): from 30 s (256 k-points, light settings) to 4.6 min (256 k-points, spin-polarised, light settings) on 4 vCPUs (AMD EPYC), summing to 18 min.", "r²SCAN single point, 4 runs (spin-polarised): from 1.7 min (9 atoms, 605 k-points) to 6.9 min (18 atoms, 128 k-points, light settings) on 16 vCPUs (AMD EPYC), summing to 19 min.", "r²SCAN relaxation (9 atoms, 256 k-points, 6 steps): 85 s on 16 vCPUs (AMD EPYC).", "r²SCAN single point with band energies (9 atoms, 256 k-points, bands at 104 k-points): 27 s on 16 vCPUs (AMD EPYC).", "r²SCAN single point with density of states (9 atoms, 108 k-points, 864-point k-mesh for the density of states): 38 s on 4 vCPUs (AMD EPYC).", "r²SCAN+SOC single point with density of states (9 atoms, 108 k-points, 864-point k-mesh for the density of states): 2.4 min on 16 vCPUs (AMD EPYC).", "Together these used 7.5 vCPU-hours."]}}